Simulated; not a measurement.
{"formula": "C6H6N2O3", "space_group": "P-1", "property": "orbital make-up of the electronic states", "method": {"name": "r²SCAN+rVV10, with Löwdin's projections of the states", "program": "our DFT code", "known_error": "In our tests on 61 crystals, our DFT code and VASP agreed within 0.05 eV on a centre and 1 point on a share nine times in ten, but another choice of orbitals often changes a share by 10 to 60% of itself, and typically moves a centre by 0.1 eV, or by 0.3 for an early metal's d and 0.7 for a metal's p."}, "notes": ["Our DFT code projects the states on free atoms' orbitals, made orthogonal by Löwdin's method, and our own script averages over energy, so counts and shares are approximate.", "A shell's centre is the mean energy of the middle 80% of its filled states, over all its element's atoms, and its marks are the means around their 10% and 90% points. Its count includes its share of the bonds, so a formally empty shell has one too.", "Energies are from the valence-band top, and states are counted down to −12 eV. A shell may have gaps between its marks, so its centre is a mean and needn't be a level. Weight in a distant band can pull a mark far out, and the centre too.", "The shares of the highest filled and the lowest empty state are means over any states that are degenerate with them. Those within 0.3 eV can differ, since a flatter band nearby can outweigh that state.", "The rest of the states lies in shells that aren't named, such as most elements' outer s, or in no orbital, as between the atoms.", "The remaining notes are on the crystal's structure and ground state.", "In a crystal of molecules, the gap in r²SCAN+rVV10 was typically 35 to 45% narrower than by G₀W₀ in our tests."], "caution": "Some of these results are doubtful; see the notes after them.", "structure": {"cell": {"a": 7.169, "b": 7.257, "c": 7.723, "alpha": 106.17, "beta": 103.65, "gamma": 115.61}, "sites": [["C", "2i", 0.0653, 0.1347, 0.3718], ["C", "2i", 0.2015, 0.4214, 0.6767], ["C", "2i", 0.3024, 0.9493, 0.1882], ["C", "2i", 0.3899, 0.3898, 0.6623], ["C", "2i", 0.4034, 0.4876, 0.1913], ["C", "2i", 0.42, 0.1393, 0.3893], ["H", "2i", 0.1408, 0.7592, 0.5356], ["H", "2i", 0.1609, 0.7981, 0.1778], ["H", "2i", 0.2302, 0.9938, 0.0775], ["H", "2i", 0.2646, 0.5076, 0.1985], ["H", "2i", 0.3771, 0.361, 0.058], ["H", "2i", 0.4255, 0.9129, 0.1555], ["O", "2i", 0.0659, 0.0179, 0.7912], ["O", "2i", 0.2037, 0.5547, 0.8141], ["O", "2i", 0.3757, 0.7607, 0.5113], ["N", "2i", 0.0182, 0.2649, 0.4981], ["N", "2i", 0.2968, 0.2115, 0.4717]], "relaxed_in": "r²SCAN+rVV10", "starting_structure": "a measured one from the Crystallography Open Database"}, "values": {"filled_shells": {"C 2p": {"electrons_per_atom": 2.4, "centre_eV": -5.03, "lower_mark_eV": -9.4, "upper_mark_eV": -1.4}, "H 1s": {"electrons_per_atom": 0.6, "centre_eV": -5.26, "lower_mark_eV": -10.1, "upper_mark_eV": -3.0}, "O 2p": {"electrons_per_atom": 4.6, "centre_eV": -3.04, "lower_mark_eV": -6.4, "upper_mark_eV": -0.5}, "N 2p": {"electrons_per_atom": 3.7, "centre_eV": -5.95, "lower_mark_eV": -11.2, "upper_mark_eV": -0.9}}, "shares_within_0.3_eV_of_the_valence_band_top_percent": {"C 2p": 43, "O 2p": 35, "N 2p": 20, "H 1s": 1, "the rest": 2}, "shares_within_0.3_eV_of_the_conduction_band_bottom_percent": {"C 2p": 73, "O 2p": 21, "N 2p": 2, "H 1s": 1, "the rest": 3}, "shares_of_the_highest_filled_state_percent": {"C 2p": 51, "O 2p": 26, "N 2p": 21, "the rest": 1}, "shares_of_the_lowest_empty_state_percent": {"C 2p": 75, "O 2p": 19, "N 2p": 2, "the rest": 3}}, "ground_state": {"method": "r²SCAN+rVV10", "program": "our DFT code", "energy_above_hull_meV_per_atom": 199, "magnetic_order": "none"}, "notes_on_the_results": {"notes": ["What a shell has below the lowest energy that is counted, as in the 2s bands of N, O and F, is left out, so its count can be short. That limit may run through a band here, so the marks and centres of H 1s and N 2p may depend on it.", "The remaining notes are on the crystal's structure and ground state.", "Its volume ends 5% smaller than in the measured structure from which it began. The calculation leaves out thermal and zero-point expansion."]}, "run_times": {"this_property": ["Our DFT code, r²SCAN+rVV10 single point with density of states (34 atoms, 100 k-points, 800-point k-mesh for the density of states): 1.8 min on 16 vCPUs (Intel Xeon)."]}}